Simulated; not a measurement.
{"formula": "Cu2ZnSiTe2S2", "space_group": "C2", "property": "band gap", "method": {"name": "HSE06, without phonons or spin–orbit coupling, but for the values that name the coupling", "program": "dft", "known_error": "In our tests on 80 compounds of Cu or Ag, HSE06 missed the measured gap by 0.35 eV on average, and was usually too narrow."}, "notes": ["The change that spin–orbit coupling makes to the gap is from HSE06 made self-consistent with it."], "values": {"band_gap_eV": 1.78, "gap_type": "direct", "valence_top_at": "Γ", "conduction_bottom_at": "Γ", "least_direct_gap_eV": 1.78, "band_gap_with_spin_orbit_eV": 1.67, "least_direct_gap_with_spin_orbit_eV": 1.67}, "structure": {"cell": {"a": 12.405, "b": 5.602, "c": 5.575, "beta": 115.35}, "sites": [["Cu", "4c", 0.2496, 0, 0.3062], ["Zn", "2a", 0, 0.4745, 0], ["Si", "2b", 0, 0.0402, 0.5], ["Te", "4c", 0.1335, 0.7689, 0.871], ["S", "4c", 0.1192, 0.245, 0.383]], "relaxed_in": "r²SCAN", "starting_structure": "a calculated one from the Open Quantum Materials Database"}, "ground_state": {"method": "r²SCAN", "program": "dft", "energy_above_hull_meV_per_atom": 54, "band_gap_eV": 1.11, "band_gap_with_spin_orbit_eV": 1.04, "magnetic_order": "none"}, "run_times": {"this_property": ["HSE06 single point with band energies (8 atoms, 100 k-points, bands at 3 k-points): 24 s on 16 vCPUs (AMD EPYC).", "HSE06 single point (8 atoms, 24 k-points): 9 s on 16 vCPUs (AMD EPYC).", "HSE06+SOC single point (8 atoms, 24 k-points): 43 s on 16 vCPUs (AMD EPYC).", "Together these used 20 vCPU-minutes."]}}